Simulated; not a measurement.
{"formula": "CeB2C", "space_group": "R-3m", "property": "surface energy and work function", "of": {"face": "(1 0 -1 1)", "termination": "half a plane of B2C, with Ce at 0.96 Å beneath it as cut"}, "method": {"name": "r²SCAN on a slab", "program": "dft", "known_error": "In our r²SCAN tests on four faces of Fe and Ni, work functions were 0.25 to 1.0 eV too low, and Fe's mean surface energy matched measurement; other magnets' are untested."}, "notes": ["The slab was started in the crystal's magnetic order, and no other was tried at the face.", "Its f electrons can settle in other orbitals than the crystal's, which isn't checked directly. In our tests that moved a metal's surface energy by about 0.1 J/m², and made an oxide's far too high.", "The surface stress is rough: in our test on one face of a metal, it went from 0.8 to 1.9 N/m with the mesh and the thickness.", "The moments are sizes, for each element's outermost atoms, however deep those lie. Each is within a sphere whose radius is about 0.4 of its atom's shortest bond, so a change in that bond at the face changes the value by that alone.", "The cut leaves half of one plane on each side, and a face that ends in a whole plane can have very different values.", "The cut breaks 35.8 Ce–B (2.79 to 3.07 Å), 14.3 Ce–Ce (3.83 to 3.85 Å), 7.2 B–B (1.82 Å) and 7.2 Ce–C (2.52 to 2.68 Å) bonds per nm², for the two new faces together.", "The slab is bare and stoichiometric. A learned potential (PET-OMat) chose its cut and starting positions, from which r²SCAN relaxed it. A reconstruction may have been missed, and no other thickness was tried.", "The remaining notes are on the crystal's structure and ground state.", "r²SCAN leaves the 4f electron of trivalent Ce at the Fermi level, which can make an insulator a metal. A partly filled 4f shell has several states in r²SCAN, and a calculation can end in one that is up to 0.1 eV per atom above the lowest.", "r²SCAN can give a metal moments that are too large, or that the real one lacks, and can choose the wrong order."], "caution": "Some of these results are doubtful; see the notes after them.", "values": {"surface_energy_J_per_m2": 1.83, "work_function_eV": 3.23, "tensile_surface_stress_averaged_over_directions_N_per_m": 0.3, "outer_atoms_move_out_from_slab_middle_A": {"B": -0.3, "C": 0.02}, "moment_within_spheres_of_topmost_atoms_μB": {"Ce": 0.73}, "their_moment_within_spheres_in_the_crystal_μB": {"Ce": 0.02}}, "structure": {"cell": {"a": 6.617, "c": 11.304}, "sites": [["Ce", "3a", 0, 0, 0], ["Ce", "6c", 0, 0, 0.3126], ["B", "18g", 0.2754, 0, 0.5], ["C", "9d", 0.5, 0, 0.5]], "relaxed_in": "r²SCAN", "starting_structure": "a measured one from the Crystallography Open Database", "slab": {"atoms": 48, "thickness_A": 10.2, "surface_cell": {"a": 6.62, "b": 8.45, "gamma": 90.0}}}, "ground_state": {"method": "r²SCAN", "program": "dft", "energy_above_hull_meV_per_atom": 0, "magnetic_order": "antiferromagnetic"}, "notes_on_the_results": {"notes": ["Those differ slightly, which adds to the error of any difference between the runs, and can by itself fail a check.", "Another cut of this face gives 1.89 J/m², as the mean of its two sides.", "The remaining notes are on the crystal's structure and ground state.", "Learned potentials relaxed some other structures of this formula and put them higher, and DFT didn't calculate them, so one may still be lower."]}, "run_times": {"this_property": ["The learned potential PET-OMat, first guess at the structure, which DFT may not use (24 atoms): 11 s on 4 vCPUs (AMD EPYC).", "The learned potential PET-OMat, screening and relaxations of candidate slabs, 4 runs: from 79 s (at most 96 atoms, 1 face) to 3.7 min (at most 96 atoms, 6 faces) on 16 vCPUs, summing to 10 min.", "r²SCAN relaxation in a fixed cell, 2 runs (spin-polarised, cell with vacuum): 54 s (48 atoms, 36 k-points, 6 steps) and 20 min (72 atoms, 24 k-points, 8 steps) on one H100 GPU.", "r²SCAN relaxation in a fixed cell (96 atoms, 24 k-points, spin-polarised, cell with vacuum, 6 steps): 87 min on 16 vCPUs (AMD EPYC).", "r²SCAN single point, 3 runs (spin-polarised): from 5.2 min (24 atoms, 918 k-points) to 16 min (48 atoms, 81 k-points, cell with vacuum) on 16 vCPUs, summing to 34 min.", "r²SCAN single point, 4 runs (spin-polarised): from 27 s (24 atoms, 9×9×9 k-mesh) to 9.0 min (96 atoms, 45 k-points, cell with vacuum) on one H100 GPU, summing to 18 min.", "r²SCAN relaxation in a fixed cell, 2 runs (48 atoms, 30 k-points, spin-polarised, cell with vacuum): 97 s (5 steps) and 2.4 min (6 steps) on 16 vCPUs (AMD EPYC).", "r²SCAN single point, 2 runs (48 atoms, 63 k-points, spin-polarised, cell with vacuum): 2.6 to 3.4 min each on 16 vCPUs.", "r²SCAN relaxation in a fixed cell, with its SCF unconverged (72 atoms, 24 k-points, spin-polarised, cell with vacuum): 27 min on 16 vCPUs (AMD EPYC).", "Together these used 45 vCPU-hours and 39 min of an H100.", "These runs were for 5 cuts of its faces together."]}}